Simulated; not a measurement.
{"material": "monolayer Bi₂Te₃ on In(101)", "family": "contacts to monolayer semiconductors", "design": {"channel": "Bi2Te3", "contact": "In", "face": null}, "system": "monolayer Bi₂Te₃ on In(101)", "channel": "Bi₂Te₃", "contact": "In", "contact_structure": "body-centred tetragonal", "contact_face": "(101)", "method": "One unstrained sheet on a slab of the contact, relaxed in r²SCAN+rVV10 by our DFT code, with 0.1 eV of Gaussian smearing, from a structure that the learned potential PET-MAD had chosen and relaxed. The Fermi level and the electrostatic potential are from r²SCAN+rVV10 single points in our DFT code. The work of separation is from r²SCAN+rVV10 single points on the whole and its two parts, in our DFT code. The free sheet's HSE06 band edges, from our DFT code, with spin–orbit shifts from HSE06 runs with and without the coupling in our DFT code, are placed by the electrostatic potential at the sheet's innermost atoms. The values are the cells' weighted mean. The check against measurements used spin–orbit shifts from r²SCAN+rVV10 in VASP, and wasn't repeated with the shifts that are used here.", "check_against_measurements": {"summary": "Against published spectra of 18 monolayers on clean conductors (such as those of Bruix et al.), hole barriers were 0.20 eV off (root mean square, and 0.64 at worst), and the change from one channel to another 0.13 eV off, while three monolayer transistors' electron barriers (Xing et al. and Liu et al.) were 0.16 to 0.63 eV under the calculated ones. The change from one contact to another is much less sure: in those spectra it was 0.23 eV off, no better than predicting no change (0.20), and in devices, mostly of thicker flakes that were calculated as one sheet, it was 0.34 eV off against 0.42, a gain that rests on one laboratory's series, with only 5 of 14 large calculated changes measured at half their size or more. One more measured contact gave no result, as its relaxation didn't settle. A later comparison, with one spectrum each of MoSSe, WSSe, PtTe₂, phosphorene, arsenene and PbI₂ (such as that of Sakano et al.), was worse: their hole barriers were 0.38 eV off (0.73 for phosphorene), and a change of channel 0.41 eV, against 0.73 for predicting none. Beyond those, only the dichalcogenides of Mo and W, PtSe₂, InSe and GaSe were compared. The other properties, the metallic compounds and most of the other contacts weren't.", "properties": {"electron barrier": {"bar": "missed, with an error of 0.23 eV in a change of contact in spectra, against 0.20 for predicting no change, though it met the bar in devices and, over all the spectra, for a change of channel", "least_change_taken_as_resolved": "0.45 eV"}, "hole barrier": {"bar": "missed, with an error of 0.23 eV in a change of contact in spectra, against 0.20 for predicting no change, though it met the bar in devices and, over all the spectra, for a change of channel", "least_change_taken_as_resolved": "0.45 eV"}}, "failed": {"a barrier's change between two contacts, against spectra": "an error in a change of 0.23 eV, against a bar of 0.40 and 0.20 for predicting no change, though it beat that against devices"}}, "limits": "This is an ideal, clean and static contact to an undoped sheet, unlike a metal that is evaporated straight onto one. The free sheet's edges are moved rigidly, which leaves out the contact's screening of the gap and the mixing of their states. Barriers read from transistors can be far lower. Only pure Fe, Co and Ni have spin, and no charge density wave is looked for, though a contact's free top layer can relax into one. The sheet can shift one thin slab's work function by up to about 0.3 eV.", "caution": "Some of these results are doubtful; see the notes after them.", "definitions": "The electron barrier is the sheet's conduction edge less the Fermi level, and the hole barrier the Fermi level less its valence edge. The spacing is between the two facing planes of atoms. The work of separation parts the two without letting either relax.", "free_sheet": {"structure": "quintuple layer", "lattice_A": [4.372, 4.372], "ionisation_energy_eV": 5.577, "electron_affinity_eV": 5.139}, "values": {"electron_barrier_eV": -0.915, "hole_barrier_eV": 1.353, "work_function_of_slab_underside_eV": 3.937, "vacuum_level_change_on_adding_sheet_eV": 0.333, "rigid_work_of_separation_J_per_m2": 0.455, "spacing_between_outer_planes_A": 3.098}, "cells": [{"contact_thickness": "4 planes", "contact_strains": [0.0295, -0.034], "area_A2": 66.22, "weight": 0.5, "values": {"electron_barrier_eV": -0.917, "hole_barrier_eV": 1.354, "work_function_of_slab_underside_eV": 3.921, "vacuum_level_change_on_adding_sheet_eV": 0.348, "rigid_work_of_separation_J_per_m2": 0.467, "spacing_between_outer_planes_A": 3.101}, "largest_force_eV_per_A": 0.003, "structure_from_learned_potential": {"cell_A": [[8.744, 0.0, 0.0], [-4.372, 7.573, 0.0], [0.0, 0.0, 32.819]], "symbols": ["Bi", "Bi", "Te", "Te", "Te", "Bi", "Bi", "Te", "Te", "Te", "Bi", "Bi", "Te", "Te", "Te", "Bi", "Bi", "Te", "Te", "Te", "In", "In", "In", "In", "In", "In", "In", "In", "In", "In", "In", "In", "In", "In", "In", "In", "In", "In", "In", "In", "In", "In", "In", "In", "In", "In", "In", "In"], "positions_A": [[-0.064, 0.203, 24.068], [-0.076, 2.76, 19.977], [2.119, 1.475, 21.965], [-0.068, 0.207, 18.284], [-0.065, 2.725, 25.797], [-2.258, 3.985, 24.092], [-2.22, 6.506, 19.978], [-0.067, 5.258, 22.014], [-2.26, 3.996, 18.16], [-2.26, 6.518, 25.798], [4.307, 0.211, 24.092], [4.306, 2.728, 19.943], [6.484, 1.468, 21.966], [4.309, 0.207, 18.161], [4.304, 2.731, 25.819], [2.129, 3.989, 24.092], [2.096, 6.49, 19.977], [4.311, 5.252, 21.965], [2.113, 3.988, 18.161], [2.122, 6.521, 25.8], [-1.923, 5.647, 15.126], [-0.067, 0.201, 15.149], [0.516, 3.451, 15.125], [1.198, 6.659, 15.139], [3.026, 1.314, 15.152], [3.713, 4.542, 15.152], [6.175, 2.329, 15.156], [-1.324, 3.822, 12.387], [4.922, 5.986, 12.387], [1.174, 1.658, 12.387], [1.799, 4.904, 12.387], [-0.699, 7.067, 12.387], [4.297, 2.74, 12.387], [6.796, 0.576, 12.387], [-0.774, 2.235, 9.728], [5.472, 4.398, 9.728], [1.724, 0.071, 9.728], [2.349, 3.316, 9.728], [-0.15, 5.48, 9.728], [4.847, 1.153, 9.728], [2.973, 6.562, 9.728], [-0.224, 0.648, 7.0], [6.022, 2.811, 7.0], [-2.098, 6.056, 7.0], [2.899, 1.729, 7.0], [0.4, 3.893, 7.0], [1.025, 7.138, 7.0], [3.523, 4.975, 7.0]]}, "structure_after_dft": {"cell_A": [[8.744, 0.0, 0.0], [-4.372, 7.573, 0.0], [0.0, 0.0, 32.819]], "symbols": ["Bi", "Bi", "Te", "Te", "Te", "Bi", "Bi", "Te", "Te", "Te", "Bi", "Bi", "Te", "Te", "Te", "Bi", "Bi", "Te", "Te", "Te", "In", "In", "In", "In", "In", "In", "In", "In", "In", "In", "In", "In", "In", "In", "In", "In", "In", "In", "In", "In", "In", "In", "In", "In", "In", "In", "In", "In"], "positions_A": [[-0.068, 0.204, 24.06], [-0.071, 2.746, 19.973], [2.121, 1.473, 21.994], [-0.068, 0.203, 18.254], [-0.064, 2.725, 25.78], [-2.259, 3.987, 24.073], [-2.238, 6.508, 19.973], [-0.069, 5.252, 22.009], [-2.249, 3.991, 18.177], [-2.259, 6.513, 25.779], [4.304, 0.21, 24.072], [4.304, 2.729, 19.942], [6.484, 1.466, 21.994], [4.3, 0.2, 18.179], [4.304, 2.728, 25.789], [2.123, 3.988, 24.072], [2.104, 6.503, 19.974], [4.307, 5.247, 21.995], [2.116, 3.994, 18.18], [2.119, 6.521, 25.78], [-1.922, 5.651, 15.088], [-0.065, 0.201, 15.061], [0.508, 3.446, 15.084], [1.205, 6.648, 15.089], [3.029, 1.323, 15.117], [3.73, 4.532, 15.116], [6.167, 2.312, 15.122], [-1.324, 3.822, 12.362], [4.922, 5.986, 12.362], [1.174, 1.658, 12.362], [1.799, 4.904, 12.362], [-0.699, 7.067, 12.362], [4.297, 2.74, 12.362], [6.796, 0.576, 12.362], [-0.774, 2.235, 9.751], [5.472, 4.398, 9.751], [1.724, 0.071, 9.751], [2.349, 3.316, 9.751], [-0.15, 5.48, 9.751], [4.847, 1.153, 9.751], [2.973, 6.562, 9.751], [-0.224, 0.648, 7.05], [6.022, 2.811, 7.05], [-2.098, 6.056, 7.05], [2.899, 1.729, 7.05], [0.4, 3.893, 7.05], [1.025, 7.138, 7.05], [3.523, 4.975, 7.05]]}}, {"contact_thickness": "5 planes", "contact_strains": [0.0295, -0.034], "area_A2": 66.22, "weight": 0.5, "values": {"electron_barrier_eV": -0.913, "hole_barrier_eV": 1.351, "work_function_of_slab_underside_eV": 3.953, "vacuum_level_change_on_adding_sheet_eV": 0.318, "rigid_work_of_separation_J_per_m2": 0.442, "spacing_between_outer_planes_A": 3.095}, "largest_force_eV_per_A": 0.004, "structure_from_learned_potential": {"cell_A": [[8.744, 0.0, 0.0], [-4.372, 7.573, 0.0], [0.0, 0.0, 35.55]], "symbols": ["Bi", "Bi", "Te", "Te", "Te", "Bi", "Bi", "Te", "Te", "Te", "Bi", "Bi", "Te", "Te", "Te", "Bi", "Bi", "Te", "Te", "Te", "In", "In", "In", "In", "In", "In", "In", "In", "In", "In", "In", "In", "In", "In", "In", "In", "In", "In", "In", "In", "In", "In", "In", "In", "In", "In", "In", "In", "In", "In", "In", "In", "In", "In", "In"], "positions_A": [[4.3, 7.738, 26.796], [4.287, 10.298, 22.71], [6.482, 9.012, 24.695], [4.295, 7.744, 21.018], [4.298, 10.259, 28.528], [2.106, 11.519, 26.822], [2.144, 14.042, 22.709], [4.296, 12.793, 24.744], [2.103, 11.533, 20.891], [2.103, 14.053, 28.528], [8.669, 7.746, 26.822], [8.67, 10.263, 22.674], [10.847, 9.004, 24.696], [8.673, 7.743, 20.892], [8.667, 10.265, 28.55], [6.492, 11.522, 26.822], [6.461, 14.026, 22.71], [8.675, 12.787, 24.696], [6.477, 11.524, 20.892], [6.485, 14.057, 28.527], [-1.92, 5.631, 17.866], [-0.064, 0.183, 17.886], [0.513, 3.434, 17.867], [1.199, 6.642, 17.872], [3.025, 1.299, 17.895], [3.714, 4.527, 17.886], [6.174, 2.31, 17.897], [-1.324, 3.822, 15.114], [4.922, 5.986, 15.114], [1.174, 1.658, 15.114], [1.799, 4.904, 15.114], [-0.699, 7.067, 15.114], [4.297, 2.74, 15.114], [6.796, 0.576, 15.114], [-0.774, 2.235, 12.411], [5.472, 4.398, 12.411], [1.724, 0.071, 12.411], [2.349, 3.316, 12.411], [-0.15, 5.48, 12.411], [4.847, 1.153, 12.411], [2.973, 6.562, 12.411], [-0.224, 0.648, 9.736], [6.022, 2.811, 9.736], [-2.098, 6.056, 9.736], [2.899, 1.729, 9.736], [0.4, 3.893, 9.736], [1.025, 7.138, 9.736], [3.523, 4.975, 9.736], [4.698, 6.633, 7.0], [6.571, 1.224, 7.0], [-1.548, 4.469, 7.0], [3.448, 0.142, 7.0], [0.95, 2.306, 7.0], [1.575, 5.551, 7.0], [4.073, 3.388, 7.0]]}, "structure_after_dft": {"cell_A": [[8.744, 0.0, 0.0], [-4.372, 7.573, 0.0], [0.0, 0.0, 35.55]], "symbols": ["Bi", "Bi", "Te", "Te", "Te", "Bi", "Bi", "Te", "Te", "Te", "Bi", "Bi", "Te", "Te", "Te", "Bi", "Bi", "Te", "Te", "Te", "In", "In", "In", "In", "In", "In", "In", "In", "In", "In", "In", "In", "In", "In", "In", "In", "In", "In", "In", "In", "In", "In", "In", "In", "In", "In", "In", "In", "In", "In", "In", "In", "In", "In", "In"], "positions_A": [[4.295, 7.74, 26.788], [4.293, 10.279, 22.709], [6.484, 9.004, 24.721], [4.294, 7.74, 20.98], [4.296, 10.261, 28.502], [2.104, 11.523, 26.799], [2.123, 14.045, 22.71], [4.294, 12.788, 24.736], [2.113, 11.525, 20.914], [2.106, 14.05, 28.501], [8.667, 7.744, 26.799], [8.668, 10.265, 22.683], [10.848, 9.003, 24.721], [8.664, 7.737, 20.915], [8.667, 10.263, 28.51], [6.485, 11.523, 26.801], [6.467, 14.041, 22.71], [8.668, 12.784, 24.722], [6.48, 11.53, 20.916], [6.483, 14.052, 28.502], [-1.936, 5.622, 17.826], [-0.07, 0.188, 17.798], [0.525, 3.436, 17.83], [1.194, 6.658, 17.833], [3.035, 1.288, 17.854], [3.696, 4.516, 17.853], [6.168, 2.326, 17.859], [-1.324, 3.822, 15.082], [4.922, 5.986, 15.082], [1.174, 1.658, 15.082], [1.799, 4.904, 15.082], [-0.699, 7.067, 15.082], [4.297, 2.74, 15.082], [6.796, 0.576, 15.082], [-0.774, 2.235, 12.415], [5.472, 4.398, 12.415], [1.724, 0.071, 12.415], [2.349, 3.316, 12.415], [-0.15, 5.48, 12.415], [4.847, 1.153, 12.415], [2.973, 6.562, 12.415], [-0.224, 0.648, 9.768], [6.022, 2.811, 9.768], [-2.098, 6.056, 9.768], [2.899, 1.729, 9.768], [0.4, 3.893, 9.768], [1.025, 7.138, 9.768], [3.523, 4.975, 9.768], [4.698, 6.633, 7.048], [6.571, 1.224, 7.048], [-1.548, 4.469, 7.048], [3.448, 0.142, 7.048], [0.95, 2.306, 7.048], [1.575, 5.551, 7.048], [4.073, 3.388, 7.048]]}}], "notes_on_the_results": {"notes": ["in the slab's own method the sheet's conduction edge lies at −0.13 eV from the Fermi level, so with 0.1 eV of smearing electrons enter that band and hold the Fermi level there; the electron barrier uses HSE06's edge with its spin–orbit shift, which lies at −0.79 eV from that one", "a negative electron barrier means that there is none, and its size is overstated, by up to 0.79 eV, since in the slab's own method, which has no spin–orbit coupling, that band begins to fill so much later"]}, "run_times": ["starting structure from the learned potential PET-MAD, 2 runs (48 to 55 atoms): 26 to 27 s each on 16 vCPUs (AMD EPYC).", "r²SCAN+rVV10 relaxation in our DFT code, 2 runs (48 to 55 atoms): 349 to 589 s each on 16 vCPUs (AMD EPYC, Intel Xeon).", "r²SCAN+rVV10 single point in our DFT code, 2 runs (48 to 55 atoms): 169 to 592 s each on 16 vCPUs (AMD EPYC, Intel Xeon).", "r²SCAN+rVV10 single points on the whole and its two parts in our DFT code, 2 runs (48 to 55 atoms): 243 to 310 s each on 16 vCPUs (AMD EPYC, Intel Xeon).", "HSE06 run on the free sheet of Bi₂Te₃ for its spin–orbit shifts, without the coupling, started from r²SCAN, in our DFT code (5 atoms): 61 s on 16 vCPUs (Intel Xeon).", "HSE06 run on the free sheet of Bi₂Te₃ for its spin–orbit shifts, with the coupling, started from r²SCAN, in our DFT code (5 atoms): 1,877 s on 16 vCPUs (Intel Xeon)."]}